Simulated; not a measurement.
{"formula": "CaCoN3", "space_group": "C2/m", "property": "phonon spectrum", "method": {"name": "harmonic phonons by finite displacements in r²SCAN", "program": "The DFT code for the forces and phonopy 4.13 for the dynamical matrices, with our own scripts for the force constants, their interpolation and the sums", "known_error": "In our tests of r²SCAN on magnetic insulators, mostly with a U, the highest optical frequency at Γ, without any longitudinal shift, was typically 1% from the measured one and at worst 35% (17 crystals), and the entropy, which lacks the spins' part, up to 22% too low (4). Those tests had phonopy's usual interpolation, and not this one, which hasn't been tested against measurement. It's least sure for the softest sound waves, which it can make too stiff or too soft, and so for the displacements, above all in layers, chains or molecules."}, "notes": ["The force constants are from frozen waves at 8 distinct wavevectors, on a superlattice that is at least 7 Å across.", "Its magnetic state has less symmetry than its space group, as has any distortion that comes with it, which can split modes, and where it makes two kinds of one named point, the softer is listed.", "The LO–TO splitting is from Born charges and ε∞ found by perturbation theory with PBEsol+U, on the crystal as relaxed in PBEsol+U, with a U of 3.32 eV on Co, so the longitudinal modes and the highest frequency are less sure than the rest.", "On a superlattice under 10 Å across the displacements may be off by 5% or more, since it has few of the long waves on which they rest.", "The sums over the modes are given whether or not the crystal survives to each temperature, and leave out anharmonicity, thermal expansion and the spins' part.", "An instability between the calculated wavevectors could be missed, as could a weak one to a uniform strain.", "The Debye temperature is that of a Debye spectrum with the same mean frequency, and can lie far from the usual one, which rests on the sound waves.", "Wavevectors q are in the reciprocal axes of the conventional cell.", "The remaining notes are on the crystal's structure and ground state.", "r²SCAN can choose the wrong magnetic order, or give one to a crystal that really has none."], "caution": "The crystal's structure or ground state is in some doubt; see the notes after the results.", "values": {"has_imaginary_modes": false, "highest_frequency_cm-1": 1963, "optical_frequencies_at_gamma_cm-1": [90, 133, 137, 147, 169, 179, 180, 196, 202, 228, 238, 243, 320, 325, 390, 391, 449, 467, 486, 523, 546, 622, 628, 715, 744, 1847, 1962], "frequencies_at_zone_boundary_cm-1": {"q = (0, 0, 1/2)": [42, 46, 71, 103, 134, 134, 138, 174, 179, 184, 194, 204, 221, 251, 254, 318, 323, 393, 397, 441, 473, 483, 514, 546, 624, 626, 717, 752, 1956, 1962], "q = (1, 0, 1/2)": [52, 80, 108, 109, 115, 136, 155, 172, 176, 181, 203, 209, 210, 238, 255, 308, 322, 385, 409, 449, 470, 489, 510, 561, 619, 627, 716, 754, 1891, 1938], "q = (1, 0, 0)": [55, 68, 74, 88, 122, 146, 160, 162, 175, 192, 203, 215, 215, 227, 249, 308, 322, 399, 407, 449, 472, 487, 509, 564, 621, 624, 698, 754, 1911, 1916], "q = (1/2, 1/2, 0)": [59, 64, 98, 118, 142, 142, 157, 170, 184, 203, 205, 207, 220, 266, 272, 319, 363, 391, 425, 446, 466, 483, 511, 546, 617, 626, 709, 724, 1850, 1907], "q = (1/2, 1/2, 1/2)": [61, 78, 95, 116, 131, 138, 157, 182, 196, 199, 205, 208, 223, 252, 265, 321, 355, 390, 420, 448, 470, 485, 503, 547, 618, 624, 707, 725, 1880, 1893]}, "dispersion_cm-1": {"(ζ, 0, 0)": {"ζ = 0": [0, 0, 0, 90, 133, 137, 148, 169, 179, 180, 196, 205, 228, 238, 271, 320, 325, 390, 391, 449, 467, 490, 531, 546, 622, 629, 727, 744, 1876, 1962], "ζ = 1/2*": [29, 43, 86, 92, 109, 140, 150, 171, 173, 190, 200, 201, 229, 239, 257, 313, 322, 399, 400, 449, 469, 485, 518, 557, 621, 628, 710, 751, 1886, 1947], "ζ = 1": [55, 68, 74, 88, 122, 146, 160, 162, 175, 192, 203, 215, 215, 227, 249, 308, 322, 399, 407, 449, 472, 487, 509, 564, 621, 624, 698, 754, 1911, 1916]}, "(0, ζ, 0)": {"ζ = 0": [0, 0, 0, 90, 133, 139, 147, 169, 179, 196, 202, 208, 228, 238, 243, 320, 325, 390, 447, 451, 467, 485, 523, 546, 622, 628, 715, 744, 1847, 1962], "ζ = 1/2*": [55, 85, 85, 114, 140, 141, 159, 178, 188, 193, 206, 209, 221, 267, 274, 318, 358, 395, 429, 446, 466, 480, 509, 547, 617, 627, 708, 724, 1851, 1905], "ζ = 1": [55, 68, 74, 88, 122, 146, 160, 162, 175, 192, 203, 215, 215, 227, 249, 308, 322, 399, 407, 449, 472, 487, 509, 564, 621, 624, 698, 754, 1911, 1916]}, "(0, 0, ζ)": {"ζ = 0": [0, 0, 0, 90, 133, 137, 147, 169, 179, 180, 196, 223, 228, 238, 244, 320, 325, 390, 391, 449, 467, 486, 529, 546, 622, 630, 716, 744, 1939, 1962], "ζ = 1/4*": [26, 26, 87, 90, 121, 124, 145, 173, 182, 193, 194, 195, 228, 247, 255, 319, 321, 392, 402, 446, 470, 478, 522, 547, 622, 629, 716, 748, 1947, 1963], "ζ = 1/2": [42, 46, 71, 103, 134, 134, 138, 174, 179, 184, 194, 204, 221, 251, 254, 318, 323, 393, 397, 441, 473, 483, 514, 546, 624, 626, 717, 752, 1956, 1962]}}, "density_of_states": {"bin_width_cm-1": 100, "percent_of_modes": [10, 24, 16, 9, 15, 7, 7, 7, 0, 0, 0, 0, 0, 0, 0, 0, 0, 0, 3, 4]}, "mean_frequency_cm-1": 429, "mean_frequency_by_element_cm-1": {"Ca": 200, "Co": 258, "N": 562}, "debye_temperature_of_the_mean_frequency_K": 823, "widest_gap_cm-1": 1088, "branch_groups": [{"branches": 15, "range_cm-1": [0, 280], "kinetic_energy_percent": {"Ca": 38, "N": 35, "Co": 27}}, {"branches": 2, "range_cm-1": [308, 363], "kinetic_energy_percent": {"N": 65, "Co": 26}}, {"branches": 3, "range_cm-1": [385, 451], "kinetic_energy_percent": {"N": 93}}, {"branches": 3, "range_cm-1": [465, 532], "kinetic_energy_percent": {"N": 95}}, {"branches": 1, "range_cm-1": [545, 564], "kinetic_energy_percent": {"N": 88, "Co": 11}}, {"branches": 2, "range_cm-1": [613, 631], "kinetic_energy_percent": {"N": 66, "Co": 34}}, {"branches": 2, "range_cm-1": [698, 755], "kinetic_energy_percent": {"N": 85, "Co": 15}}, {"branches": 2, "range_cm-1": [1843, 1963], "kinetic_energy_percent": {"N": 100}}], "zero_point_energy_meV_per_atom": 79.8, "vibrational_free_energy_meV_per_atom": {"50 K": 80, "100 K": 78, "200 K": 67, "298 K": 49, "600 K": -40, "1000 K": -212}, "vibrational_entropy_J_per_K_mol_atoms": {"50 K": 1.7, "100 K": 5.8, "200 K": 14.1, "298 K": 20.8, "600 K": 35.2, "1000 K": 46.9}, "isochoric_heat_capacity_J_per_K_mol_atoms": {"50 K": 3.5, "100 K": 8.7, "200 K": 15.2, "298 K": 18.5, "600 K": 22.2, "1000 K": 23.6}, "isochoric_specific_heat_at_298_K_J_per_g_K": 0.656, "mean_on_site_force_constant_N_per_m": {"Ca": 107, "Co": 385, "N": 475}, "rms_displacement_along_one_axis_at_298_K_Å": {"Ca": 0.098, "Co": 0.102, "N": 0.115}, "rms_displacement_along_one_axis_at_0_K_Å": {"Ca": 0.05, "Co": 0.045, "N": 0.065}, "rms_displacement_by_axis_at_298_K_Å": {"Ca": {"a": 0.106, "b": 0.098, "c": 0.095}, "Co": {"a": 0.087, "b": 0.134, "c": 0.075}, "N": {"a": 0.112, "b": 0.141, "c": 0.085}}}, "structure": {"cell": {"a": 11.216, "b": 3.69, "c": 7.451, "beta": 107.27}, "sites": [["Ca", "4i", 0.1752, 0, 0.3034], ["Co", "4i", 0.4557, 0, 0.3474], ["N", "4i", 0.3524, 0, 0.9481], ["N", "4i", 0.3769, 0, 0.5298], ["N", "4i", 0.3906, 0, 0.1108]], "relaxed_in": "r²SCAN", "starting_structure": "a calculated one from the Open Quantum Materials Database"}, "ground_state": {"method": "r²SCAN", "program": "dft", "energy_above_hull_meV_per_atom": 29, "magnetic_order": "antiferromagnetic"}, "notes_on_the_results": {"notes": ["For the interpolation, each force constant, apart from the dipoles' part, which is summed by Ewald's method, is shared among its pair's periodic images, with weights that fall as the seventh power of their distance, and the shares are then adjusted to meet Born and Huang's conditions of rotational invariance and zero stress. That leaves the modes at the superlattice's own wavevectors as they were calculated.", "The optical frequencies at Γ are without the shift of the longitudinal modes, which takes none above the highest.", "The zone's boundary is listed only where a wave doubles the cell. The softest mode there has 49% of its kinetic energy on Co, 35% on Ca and 16% on N, and moves the atoms mostly along a.", "The forces are those of its calculated antiferromagnetic order at 0 K.", "The dispersion's lines are in the reciprocal axes of the conventional cell, and run from Γ up to the wave that doubles the primitive cell. A point with * is interpolated, which is least sure for the lowest branches, and can make a real mode imaginary, or an imaginary one real. At ζ = 0 the longitudinal modes have their shift for that direction. On a superlattice under 10 Å across, a low mode with * can be off by half or more, as one was in our test of HfVGe. The moments make some equivalent directions unlike. Each line is only one of those, and its indices don't say which.", "The remaining notes are on the crystal's structure and ground state.", "Without a U, the gap in r²SCAN of a compound with moments on an open d shell can be several times too narrow."]}, "run_times": {"this_property": ["r²SCAN single point, 145 runs (spin-polarised): from 37 s (20 atoms, 256 k-points) to 4.3 min (40 atoms, 128 k-points) on 16 vCPUs, summing to 3.7 h.", "PBEsol+U single point, 4 runs (20 atoms, spin-polarised): from 11 s (18 k-points, light settings) to 16 s (36 k-points) on 4 vCPUs (AMD EPYC), summing to 56 s.", "PBEsol+U single point, 2 runs (20 atoms, 144 k-points, spin-polarised): 19 to 23 s each on 16 vCPUs (AMD EPYC).", "PBEsol+U search for the lowest filling of the orbitals, 2 runs (20 atoms, 12 k-points, spin-polarised, light settings): 10 to 30 s each on 4 vCPUs (AMD EPYC).", "PBEsol+U relaxation (20 atoms, 75 k-points, spin-polarised, 7 steps): 22 s on 16 vCPUs (AMD EPYC).", "PBEsol+U single point with band energies, 3 runs (20 atoms, 144 k-points, spin-polarised): from 14 s (bands at 45 k-points) to 30 s (bands at 69 k-points) on 16 vCPUs (AMD EPYC), summing to 74 s.", "PBEsol+U DFPT permittivity and Born charges with their ground state (20 atoms, 90 k-points, further k-points of its own for the field's response, spin-polarised): 1.8 min on 16 vCPUs (AMD EPYC).", "phonopy, phonon spectrum and thermal properties from given force constants (10 atoms): 4 s on 4 vCPUs (Intel Xeon).", "phonopy, phonon spectrum and thermal properties from given force constants (10 atoms): 45 s on 1 vCPU (Intel Xeon).", "phonopy, phonon density of states from given force constants (10 atoms): 19 s on 1 vCPU (Intel Xeon).", "phonopy, phonon dispersion from given force constants (10 atoms): 1 s on 1 vCPU (Intel Xeon).", "Together these used 61 vCPU-hours."]}}